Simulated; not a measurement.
{"material": "amorphous Ge₁₃Se₅₃S₂₆Te₈", "nominal_atomic_percent": {"Ge": 13.0, "S": 26.0, "Se": 53.0, "Te": 8.0}, "how_its_cells_were_made": "A learned potential (a NEP) cooled 6 melts of about 100 atoms (starting temperature 1200 K) at 0.7 K/ps, under 0.3 GPa, and another, PET-MAD, annealed them. VASP, in r²SCAN+rVV10 without spin, then relaxed each glass's atoms and volume at 0 K. The melts were cooled under a load, which was chosen to bring six trial glasses near their measured densities. So fast a quench leaves more disorder than a real glass has, and the composition may really crystallise or unmix.", "cell": "Number 6 of 6. One cell's values scatter about the glass's.", "atoms_in_the_cell": {"Ge": 13, "S": 26, "Se": 53, "Te": 8}, "structure": {"method": "A learned potential's quench, last relaxed in r²SCAN+rVV10 by our DFT code.", "cubic_cell_side_angstrom": 14.533, "positions_angstrom": {"Ge": [[2.09, 14.28, 10.5], [8.61, 9.74, 8.82], [6.16, 4.85, 2.52], [2.59, 8.6, 13.1], [3.7, 0.84, 13.42], [8.73, 11.1, 13.75], [2.8, 13.65, 1.8], [8.67, 11.73, 2.48], [14.44, 8.1, 0.38], [8.96, 3.52, 4.45], [6.13, 13.37, 0.68], [7.89, 8.59, 5.71], [11.17, 1.61, 2.59]], "S": [[4.8, 9.33, 10.87], [8.07, 3.73, 2.41], [9.37, 8.91, 4.07], [2.92, 4.73, 9.21], [3.85, 0.15, 3.5], [2.65, 14.02, 8.33], [10.65, 1.6, 13.73], [12.19, 7.33, 2.63], [10.34, 5.18, 4.99], [2.19, 8.9, 8.64], [4.2, 12.21, 0.84], [4.46, 9.81, 12.83], [13.03, 11.03, 7.08], [1.68, 5.13, 7.64], [13.27, 0.17, 6.76], [13.02, 0.38, 2.92], [9.94, 1.5, 4.45], [11.88, 3.68, 2.13], [7.22, 12.72, 13.36], [1.91, 9.03, 0.64], [9.1, 8.01, 7.49], [13.14, 4.76, 9.65], [1.24, 12.27, 2.7], [9.73, 1.0, 0.94], [13.33, 8.95, 2.15], [6.56, 6.86, 5.22]], "Se": [[7.31, 13.66, 2.75], [6.34, 10.28, 8.39], [3.3, 10.52, 9.66], [3.88, 12.91, 4.82], [10.87, 2.77, 7.57], [4.92, 4.35, 8.32], [5.52, 4.71, 0.25], [6.86, 5.52, 11.92], [5.66, 1.13, 0.19], [6.95, 1.4, 11.55], [10.31, 7.48, 1.45], [7.57, 1.44, 9.21], [12.35, 9.14, 6.14], [1.83, 0.74, 0.39], [11.92, 11.25, 8.99], [3.76, 13.48, 11.97], [6.74, 10.65, 6.1], [5.84, 6.52, 8.49], [9.02, 8.82, 10.99], [11.48, 0.52, 7.99], [11.26, 14.37, 12.6], [1.53, 12.71, 4.87], [10.15, 10.7, 11.92], [2.83, 6.27, 12.65], [9.89, 11.03, 4.42], [0.46, 3.3, 7.18], [7.71, 9.1, 0.01], [1.36, 1.88, 11.25], [6.37, 7.17, 3.0], [14.42, 5.68, 0.66], [7.46, 3.29, 6.26], [6.84, 10.34, 1.79], [4.61, 4.0, 4.12], [0.11, 13.0, 10.35], [0.96, 9.54, 11.64], [6.18, 14.46, 8.21], [11.11, 3.85, 9.63], [3.45, 2.68, 11.94], [5.87, 2.2, 4.94], [3.51, 8.26, 7.0], [14.31, 12.41, 12.62], [9.73, 11.78, 8.35], [10.32, 11.75, 0.83], [2.95, 6.93, 3.53], [13.04, 6.95, 9.42], [0.81, 5.85, 4.01], [4.07, 1.05, 7.77], [13.56, 8.71, 12.79], [7.75, 6.16, 9.81], [0.9, 3.61, 3.34], [11.31, 5.07, 13.17], [13.46, 14.33, 13.57], [10.9, 7.34, 13.73]], "Te": [[2.47, 9.04, 4.75], [13.92, 7.37, 7.02], [8.24, 3.41, 12.31], [1.82, 2.23, 5.36], [2.93, 5.2, 0.41], [12.51, 4.18, 4.4], [12.58, 13.45, 4.78], [13.83, 5.01, 12.81]]}}, "density": {"method": "The volume that VASP's r²SCAN+rVV10 gave after the learned potential's quench.", "known_error": "It was about 4% under the measured density in 32 chalcogenide glasses and films.", "g_per_cm3": 3.78}, "thermal_conductivity": {"method": "Calculated by the harmonic theory of Allen and Feldman, in r²SCAN+rVV10 without spin, by our plane-wave PAW DFT code. That relaxed the cell's atoms again at its volume, to 0.003 eV/Å, and found its force constants by perturbation theory, at 300 eV and Γ. They were interpolated to 4×4×4 wavevectors, with the long-ranged forces of the Born charges. A mode's diffusivity sums its couplings to the others by the heat flux, and we gave that sum's delta function a Gaussian's standard deviation of 0.42 meV, which is four spacings of the lower half of the modes. The modes have Bose–Einstein statistics, and the structure is frozen at every temperature. Anharmonicity, the long free paths of sound waves, any electrons' heat and a film's interfaces are left out.", "known_error": "It usually reads low, and it failed its check on changes. For about 35 chalcogenide glasses and films at room temperature, it gave a median of about 0.75 of the measured value, and 0.6 to 1.15 for eight in ten. Most bulk selenides read about 0.7, as did Ge₂Sb₂Te₅, the best-measured film, while one laboratory's films and two Te-rich glasses mostly read high. It followed the changes among bulk Ge–Ga–Se glasses, but among like tellurides it did worse than assuming none. Other temperatures are unchecked, and many such glasses soften or crystallise below 600 K.", "at_300_k_w_per_m_k": 0.108, "along_x_y_and_z_at_300_k_w_per_m_k": [0.12, 0.0875, 0.116], "by_temperature_w_per_m_k": {"100 K": 0.1, "150 K": 0.104, "200 K": 0.106, "250 K": 0.107, "300 K": 0.108, "400 K": 0.108, "500 K": 0.109, "600 K": 0.109}}, "dielectric_response": {"method": "Perturbation theory in r²SCAN+rVV10 by our DFT code, on one shifted k-point, with the ions' part from the harmonic modes at Γ. One soft mode can dominate that part in a cell.", "known_error": "These weren't checked against measurements, and defect levels in a quenched cell's gap can inflate them. In 99 chalcogenide cells the electronic constant was a median 6% above that of a method in VASP, and the static one 9%.", "electronic_dielectric_constant": 6.11, "static_dielectric_constant": 7.76, "mean_born_charges_e": {"Ge": 2.38, "S": -0.8, "Se": -0.33, "Te": 0.88}}, "run_times": ["r²SCAN+rVV10 relaxation, perturbation theory with a field and Allen–Feldman sums in our DFT code (100 atoms): 1,019 s on 16 vCPUs (AMD EPYC)."]}